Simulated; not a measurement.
{"formula": "La2FeSi2", "space_group": "C2/m", "property": "relaxed structure and formation energy", "method": {"name": "r²SCAN", "program": "dft", "known_error": "On magnetic metals in our tests, it missed measured formation enthalpies by 0.08 eV per atom and volumes by 2% on average. Its competing phases and elements may have used any of our builds. Put on one zero, their energies agreed within 0.13 meV per atom in nine of ten, but about one magnetic run in fifty ended in another state."}, "notes": ["A learned potential took the relaxation's first steps, and DFT finished it. No distortion of lower symmetry was looked for, except any that an order of spins or orbitals brings, so the crystal may be unstable against one.", "The hull is built from a list of measured and predicted phases of these elements, in the same method. Most of those were relaxed by a learned potential and then loosely by DFT, which in a few left the potential's cell as it was.", "In our tests the cohesive energies of 22 transition metals missed by 0.4 eV per atom on average, and a compound carries its elements' errors in proportion.", "The states at the Fermi level are averaged over about 0.1 eV.", "A label such as La1 counts that element's sites, in the structure's order.", "The formation energy is relative to double hcp La, ferromagnetic bcc Fe and diamond Si.", "Our list of phases has no other structure of this formula, so none was compared.", "r²SCAN puts the magnetic metals Cr, Fe and Co too low in energy beside many of their compounds, so one that has been made can seem unstable, most of all where that element is among its competing phases. In our tests, the formation energies of CoSb, Co₂P, Zr₂Co, HfCo₂, FeGe, FeSi and Cr₃Si lay about 0.1 to 0.2 eV per atom above measured ones, but those of Pt's alloys with Cr or Fe (CrPt₃, FePt, FePt₃ and Fe₃Pt) lay about as far below.", "A non-collinear magnetic order, of which none was calculated, may be lower.", "r²SCAN can give a metal moments that are too large, or that the real one lacks, and can choose the wrong order."], "caution": "Some of these results are doubtful; see the notes after them.", "values": {"formation_energy_eV_per_atom": -0.578, "energy_above_hull_meV_per_atom": 69, "cohesive_energy_eV_per_atom": 4.95, "band_gap_eV": 0.0, "states_at_fermi_level_per_eV_per_atom": 0.52, "unenhanced_sommerfeld_coefficient_mJ_per_K2_per_mol_of_atoms": 1.22, "density_g_per_cm3": 5.64, "volume_Å3_per_atom": 22.94, "magnetic_order": "antiferromagnetic", "kind_of_order_is_decided_in_this_method": true, "net_moment_μB_per_formula_unit": 0.0, "dimensions_of_bonding": 3, "is_polar": false, "nearest_neighbours_Å": {"Fe–Si": 2.4, "La–Si": 3.01}, "neighbours": {"La1": "7 Si at 3.10 to 3.45 Å, 4 Fe (2 at 3.19, 1 at 3.26 and 1 at 3.50 Å) and 5 La at 3.50 to 4.03 Å", "La2": "6 Si (5 at 3.01 to 3.18 and 1 at 3.57 Å), 2 Fe at 3.42 Å and 7 La at 3.74 to 4.03 Å", "Fe": "4 Si (2 at 2.40, 1 at 2.41 and 1 at 2.53 Å), 6 La at 3.19 to 3.50 Å and 2 Fe at 3.30 Å", "Si1": "3 Fe (2 at 2.40 and 1 at 2.41 Å) and 6 La at 3.01 to 3.45 Å", "Si2": "1 Fe at 2.53 Å, 1 Si at 2.56 Å (Fe–Si–Si 125°) and 7 La (6 at 3.10 to 3.18 and 1 at 3.57 Å)"}, "lowest_mixture_of_other_formulas": [{"formula": "LaSi", "space_group": "Cmcm", "share_of_atoms": 0.8, "formation_energy_eV_per_atom": -0.809, "structure_is_from": "the Materials Project"}, {"formula": "Fe", "share_of_atoms": 0.2}], "energy_above_that_mixture_meV_per_atom": 69}, "structure": {"cell": {"a": 11.662, "b": 4.288, "c": 10.533, "beta": 119.45}, "sites": [["La", "4i", -0.0002, 0, 0.166], ["La", "4i", 0.1897, 0, 0.6006], ["Fe", "4i", 0.284, 0, 0.1329], ["Si", "4i", 0.3228, 0, 0.9279], ["Si", "4i", 0.4943, 0, 0.3755]], "relaxed_in": "r²SCAN", "before_relaxation": {"source": "a calculated one from the Alexandria database", "space_group": "C2/m", "cell": {"a": 11.547, "b": 4.218, "c": 10.492, "beta": 121.49}, "sites": [["La", "4i", 0.0002, 0, 0.1685], ["La", "4i", 0.1905, 0, 0.6019], ["Fe", "4i", 0.2797, 0, 0.1211], ["Si", "4i", 0.3198, 0, 0.9281], ["Si", "4i", 0.4861, 0, 0.3685]]}}, "notes_on_the_results": {"notes": ["In its magnetic order, a distortion strains the crystal by up to 0.2% and shifts atoms by up to 0.03 Å, which is averaged out in the structure that is given."]}, "run_times": {"relaxation_and_ground_state": ["The learned potential PET-OMat, first guess at the structure, which DFT may not use (10 atoms): 12 s on 4 vCPUs (Intel Xeon).", "r²SCAN single point, 2 runs (10 atoms): 13 s (160 k-points, light settings) and 26 s (48 k-points, spin-polarised) on 4 vCPUs.", "r²SCAN single point, 18 runs (spin-polarised): from 10 s (10 atoms, 160 k-points, light settings) to 1.9 min (20 atoms, 288 k-points) on 16 vCPUs, summing to 8.5 min.", "r²SCAN relaxation, 4 runs (spin-polarised): from 29 s (10 atoms, 200 k-points, 6 steps) to 69 s (20 atoms, 96 k-points, 6 steps) on 16 vCPUs (AMD EPYC), summing to 3.4 min.", "r²SCAN single point with band energies (20 atoms, 288 k-points, bands at 298 k-points, spin-polarised): 4.2 min on 16 vCPUs (AMD EPYC).", "Together these used 4.3 vCPU-hours."]}}